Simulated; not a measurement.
{"series": "Films of Ti2PbC (space group P6_3/mmc) with diffuse faces", "what_changes": "the face and the current's direction", "about": "These values are gathered from the members' own records, and the series may have further members that aren't given here. A pair of members is compared in the methods that have both. The methods disagree on it if two put it in opposite orders, each by more than any stated margin, and it's otherwise too close to tell if one is within that margin. Signs are counted likewise. A percentage is null where the mean size is within the margin. Agreement between methods doesn't show that they're right.", "quantities": [{"quantity": "the resistivity at 10 nm and 295 K, in µΩ cm", "methods_and_checks": ["Plane-wave PAW DFT, on perfect crystals, each at its functional's own 0 K lattice. Each film or square line is a flawless single crystal at 295 K, with the bulk's bands, and with walls that are assumed to scatter every electron diffusely. Grain boundaries, liners, surface states and confinement are left out, so the narrowest widths only show that model's limit. It's solved in the relaxation-time approximation, in which each state takes the transport time of the nearest patch of the Fermi surface in the bulk's full Boltzmann solution for scattering by phonons. A mean is over 192 evenly spread orientations, as for long grains in series. This model passed its lab check on elemental metals' films. With diffuse faces the main method differed from 16 measured rises in resistivity of thin single-crystal films, of 6 elemental metals and nearly all from one laboratory, by 39% on average (12 too low), where our limit for passing is 50%, and gave about half of the one magnet's. It differed from 12 less certain values by a factor of 1.5 on average. An earlier study of this model missed a stricter limit on more films. Lines are unchecked. No compound has a firm check. The indices count a conventional cell whose a, b and c are 3.22, 3.22 and 13.92 Å."], "members": [{"member": "(0001), with the current along [11-20]", "r²SCAN": 16.6, "PBEsol": 15.6, "RPBE": 17.7, "r²SCAN with spin–orbit coupling": 17.5}, {"member": "(0001), with the current at right angles to [11-20]", "r²SCAN": 16.6, "PBEsol": 15.6, "RPBE": 17.7, "r²SCAN with spin–orbit coupling": 17.5}, {"member": "(10-10), with the current along [-12-10]", "r²SCAN": 19.8, "PBEsol": 18.7, "RPBE": 20.8, "r²SCAN with spin–orbit coupling": 21.2}, {"member": "(10-10), with the current at right angles to [-12-10]", "r²SCAN": 72.8, "PBEsol": 60.2, "RPBE": 88.4, "r²SCAN with spin–orbit coupling": 133.0}, {"member": "(11-20), with the current along [1-100]", "r²SCAN": 19.5, "PBEsol": 18.6, "RPBE": 20.6, "r²SCAN with spin–orbit coupling": 21.0}, {"member": "(11-20), with the current at right angles to [1-100]", "r²SCAN": 73.7, "PBEsol": 61.0, "RPBE": 89.4, "r²SCAN with spin–orbit coupling": 135.0}, {"member": "(10-11), with the current along [-12-10]", "r²SCAN": 19.8, "PBEsol": 18.7, "RPBE": 20.8, "r²SCAN with spin–orbit coupling": 21.2}, {"member": "(10-11), with the current at right angles to [-12-10]", "r²SCAN": 72.8, "PBEsol": 60.8, "RPBE": 87.7, "r²SCAN with spin–orbit coupling": 130.0}], "agreement": {"margin": 0.4, "all methods": {"on_each_member's_sign": {"agree": 8, "disagree": 0}, "on_each_pair's_order": {"agree": 22, "disagree": 1, "too_close_to_tell": 5}}, "PBEsol against r²SCAN": {"on_each_member's_sign": {"agree": 8, "disagree": 0}, "on_each_pair's_order": {"agree": 22, "disagree": 0, "too_close_to_tell": 6}, "mean_difference": -5.3, "mean_absolute_difference_as_percent_of_the_mean_size": 13.6, "mean_absolute_difference_in_changes_between_members_as_percent_of_their_mean_size": 20.7}, "RPBE against r²SCAN": {"on_each_member's_sign": {"agree": 8, "disagree": 0}, "on_each_pair's_order": {"agree": 23, "disagree": 0, "too_close_to_tell": 5}, "mean_difference": 6.44, "mean_absolute_difference_as_percent_of_the_mean_size": 16.5, "mean_absolute_difference_in_changes_between_members_as_percent_of_their_mean_size": 25.9}, "r²SCAN with spin–orbit coupling against r²SCAN": {"on_each_member's_sign": {"agree": 8, "disagree": 0}, "on_each_pair's_order": {"agree": 23, "disagree": 0, "too_close_to_tell": 5}, "mean_difference": 23.1, "mean_absolute_difference_as_percent_of_the_mean_size": 59.3, "mean_absolute_difference_in_changes_between_members_as_percent_of_their_mean_size": 105.5}}}]}